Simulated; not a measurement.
{"formula": "MnGa4", "space_group": "Im-3m", "property": "phonon-limited electrical resistivity", "method": {"name": "An attempt at harmonic phonons and their coupling to each spin's electrons by linear response in PBEsol, without spin–orbit coupling, and then at the Boltzmann equation with the spins held as they came out, whose result our own script scales to the converged plasma energies", "program": "dft"}, "notes": ["Magnons and disorder of the spins are left out. They add to the resistivity and mix the two spins' currents, the more so the nearer the ordering temperature is, which isn't calculated here.", "These numbers are for spins that are held in order, which can itself make directions differ. If the real crystal orders only below 300 K, or not at all, then at 300 K its current isn't polarised, and any disordered moments may scatter more than the phonons do.", "It's in PBEsol since the DFT code's linear response in r²SCAN doesn't take magnets.", "The remaining notes are on the crystal's structure and ground state.", "r²SCAN can give a metal moments that are too large, or that the real one lacks, and can choose the wrong order."], "caution": "Some of these results are doubtful; see the notes after them.", "structure": {"cell": {"a": 5.569}, "sites": [["Mn", "2a", 0, 0, 0], ["Ga", "8c", 0.25, 0.25, 0.25]], "relaxed_in": "r²SCAN", "starting_structure": "a calculated one from the Materials Project"}, "values": {"resistivity_300K_microohm_cm": null}, "measured": ["The measured Néel temperature is 393 K, by magnetic susceptibility, on several crystals glued together (Verchenko et al., arXiv:1802.03256, 2018)."], "ground_state": {"method": "r²SCAN", "program": "dft", "energy_above_hull_meV_per_atom": 0, "magnetic_order": "antiferromagnetic"}, "notes_on_the_results": {"notes": ["No value is given. PBEsol loses or turns 46% of its moments, so the response would be of another state than the ground state's. Either state may be the real one.", "The run's numbers follow all the same. They may be far off.", "The DFT code relaxed the crystal again in PBEsol, starting from the ground state's magnetic order, where its volume is 2.8% smaller. The moments within its atoms' spheres are 46% smaller than the ground state's. Linear response gave its harmonic phonons and their coupling to each spin's electrons, on a mesh that stands for a supercell 11 Å wide.", "With the spins held as they came out, the Boltzmann equation gives a perfect crystal 36.3 μΩ cm from phonons at 300 K. The mean free path, weighted by the current, is 5.64 nm.", "Carriers, in PBEsol: those of each spin have a plasma energy of 2.56 eV and 0.15 states per eV per atom, with λ = 0.36 and λ_tr = 0.42. λ_tr counts each collision by how much it turns the current.", "The two spins conduct alike along every direction, so the current isn't polarised.", "By Drude's formula, the resistivity is scaled from the plasma energies on the Fermi surface's mesh to the converged ones. On half as many points along each axis of that mesh, it differs by 10%. For any spin that carries much of the current, the full mesh's density of states is within 3% of the converged one. The phonons' own mesh wasn't refined."], "on_the_method": {"known_error": "It leaves out magnons and disorder of the spins, and in our tests it gave 0.24 to 0.79 times the measured resistivities of seven magnets that are ordered at 300 K, and Fe's current a polarisation of 21%, against 77% measured in a film (arXiv:2412.20531). Those runs had passed the checks that this one failed."}}, "run_times": {"this_property": ["PBEsol single point, 2 runs (10 atoms, spin-polarised): 5 s (54 k-points) and 10 s (9×9×9 k-mesh) on 4 vCPUs (AMD EPYC).", "PBEsol relaxation (10 atoms, 256 k-points, spin-polarised, 4 steps): 10 s on 4 vCPUs (AMD EPYC).", "PBEsol DFPT electron–phonon coupling with its ground state and Boltzmann resistivity (10 atoms, 6×6×6 k-mesh, 2×2×2 q-mesh, 16×16×16 fine k- and q-mesh, spin-polarised): 3.5 min on 60 vCPUs (AMD EPYC).", "Together these used 3.5 vCPU-hours."]}}